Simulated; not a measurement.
{"formula": "FrRb2As", "space_group": "Cmcm", "property": "electric field gradients and quadrupole couplings", "method": {"name": "r²SCAN+rVV10", "program": "dft", "known_error": "In our tests on 74 crystals, 83 quadrupole couplings of various elements lay typically 10% from the measured ones, and within 25% four times in five, though small ones can be far off."}, "notes": ["The gradients are for atoms at rest. Vzz is the tensor's principal value of largest size. A coupling is the size of eQVzz/h, for the isotope's tabulated quadrupole moment Q (Stone, IAEA, INDC(NDS)-0833, 2021).", "We haven't compared a gradient at Fr with measurement, so the known error doesn't cover it.", "The values leave out spin–orbit coupling.", "The remaining notes are on the crystal's structure and ground state.", "Nearly all the compounds of Fr from which the hull is built are copies of like elements' compounds, so a missing competing phase is likelier than usual."], "caution": "Some of these results are doubtful; see the notes after them.", "values": {"sites": {"Fr": {"Vzz_1e21_V_per_m2": 32.4, "asymmetry": 0.5}, "Rb": {"Vzz_1e21_V_per_m2": 7.92, "asymmetry": 0.08, "isotope": "87Rb", "quadrupole_coupling_size_MHz": 25.6, "highest_NQR_line_MHz": 12.8}, "As": {"Vzz_1e21_V_per_m2": -6.62, "asymmetry": 0.94, "Vzz_axis": "along a", "isotope": "75As", "quadrupole_coupling_size_MHz": 49.8, "highest_NQR_line_MHz": 28.3}}}, "structure": {"cell": {"a": 5.718, "b": 12.837, "c": 10.392}, "sites": [["Fr", "4c", 0, 0.0593, 0.25], ["Rb", "8f", 0, 0.3375, 0.0673], ["As", "4c", 0, 0.7571, 0.25]], "relaxed_in": "r²SCAN+rVV10", "starting_structure": "a guess, made by putting other elements into another crystal's structure, with its cell estimated from like compounds, by learned potentials and a fit to DFT's volumes"}, "ground_state": {"method": "r²SCAN+rVV10", "program": "dft", "energy_above_hull_meV_per_atom": 34, "magnetic_order": "none"}, "notes_on_the_results": {"notes": ["By Löwdin's projections, As's p orbital along the axis of Vzz holds 1.62 electrons, and the two across it 1.54 each on average. These counts move charge from anions to cations, so they compare only between sites with like neighbours, and to about 0.03 electron. In our tests an imbalance of under 0.2 electron followed the gradient poorly.", "At Fr and Rb, a coarser mesh of k-points may change the gradient by up to a quarter, or by 0.04 × 10²¹ V/m² where it is small.", "Where the asymmetry is near 1, Vzz's sign and axis say little.", "The remaining notes are on the crystal's structure and ground state.", "The crystal's relaxation moved far from the starting structure.", "Spin–orbit coupling takes the ground state's density of states at the Fermi level from 0.12 to 0.10 per eV per atom."]}, "run_times": {"this_property": ["r²SCAN+rVV10 single point with electric field gradients, 2 runs (8 atoms): 19 s (540 k-points) and 48 s (1,024 k-points) on 16 vCPUs (Intel Xeon).", "r²SCAN+rVV10 single point (8 atoms, 240 k-points): 20 s on 16 vCPUs (Intel Xeon).", "Together these used 23 vCPU-minutes."]}}